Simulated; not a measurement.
{"formula": "VHSeS", "space_group": "R3m", "property": "effective masses", "method": {"name": "r²SCAN+rVV10 without spin–orbit coupling or phonons, as the bare bands' conductivity masses, averaged over each edge's carriers at 300 K", "program": "The DFT code and BoltzTraP2 26.3.1", "known_error": "In our tests against HSE06 with spin–orbit coupling, r²SCAN's mean masses were 8% off for the electrons of 12 semiconductors and 13% off for the holes of nine, which were mostly too light."}, "notes": ["A carrier's mass is the harmonic mean over directions.", "The distance to the next band is the least at one k-point, among the states within 0.1 eV of the edge.", "Coordinates of k are in the reciprocal axes of the conventional cell."], "caution": "The crystal's structure or ground state is in some doubt; see the notes after the results.", "structure": {"cell": {"a": 3.188, "c": 19.303}, "sites": [["V", "3a", 0, 0, 0], ["H", "3a", 0, 0, 0.3365], ["Se", "3a", 0, 0, 0.7555], ["S", "3a", 0, 0, 0.5875]], "relaxed_in": "r²SCAN+rVV10", "starting_structure": "a calculated one from the Alexandria database"}, "values": {"electron_mass_mₑ": 1.0, "electron_masses_by_direction_mₑ": {"in the ab plane": 0.97, "along c": 1.1}, "electron_density_of_states_mass_mₑ": 3.2, "effective_density_of_conduction_states_at_300_K_per_cm3": 1.4e+20, "conduction_bottom_at": "near k = (0.2, 0.2, 0)", "distance_to_the_next_conduction_band_eV": 0.52, "hole_mass_mₑ": 1.4, "hole_masses_by_direction_mₑ": {"in the ab plane": 1.7, "along c": 0.95}, "hole_density_of_states_mass_mₑ": 2.6, "effective_density_of_valence_states_at_300_K_per_cm3": 1.1e+20, "valence_top_at": "near k = (0.03, 0.02, 1.5)", "distance_to_the_next_valence_band_eV": 0.67}, "ground_state": {"method": "r²SCAN+rVV10", "program": "dft", "energy_above_hull_meV_per_atom": 88, "magnetic_order": "none"}, "notes_on_the_results": {"notes": ["The remaining notes are on the crystal's structure and ground state.", "At its size, the gap in r²SCAN+rVV10 is typically 20 to 40% too narrow, by our tests, and can be under half the real one."]}, "run_times": {"this_property": ["r²SCAN+rVV10 single point with band energies, 6 runs (4 atoms, 400 k-points): from 5 s (bands at 1 k-point) to 19 s (bands at 320 k-points) on 4 vCPUs (Intel Xeon), summing to 66 s.", "BoltzTraP2, band interpolation and Boltzmann transport (4 atoms, 3 bands, 620 irreducible k-points): 14 s on 4 vCPUs (AMD EPYC).", "Together these used 5.3 vCPU-minutes."]}}